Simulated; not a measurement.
{"formula": "RbCeCoS3", "space_group": "Cmcm", "property": "magnetic ground state among collinear orders", "method": {"name": "r²SCAN+rVV10", "program": "dft", "known_error": "On compounds of Ce, Yb and the actinides in our tests, it told rightly whether a magnet has a net moment or is an antiferromagnet in 29 of 41, and gave moments to 30 of 43 that have no magnetic order. Its competing phases and elements may have used any of our builds. Put on one zero, their energies agreed within 0.13 meV per atom in nine of ten, but about one magnetic run in fifty ended in another state."}, "notes": ["The moments are spins alone, and a site's is that within a sphere whose radius is about 0.4 of its atom's shortest bond.", "A label such as S1 counts that element's sites, in the structure's order.", "r²SCAN leaves the 4f electron of trivalent Ce at the Fermi level, which can make an insulator a metal. A partly filled 4f shell has several states in r²SCAN, and a calculation can end in one that is up to 0.1 eV per atom above the lowest.", "Without a U, r²SCAN+rVV10 can turn an insulating sulfide or selenide with moments into a metal, as r²SCAN did GaV₄S₈ in our tests, though most such metals had no gap in HSE06 either.", "r²SCAN+rVV10 can give a metal moments that are too large, or that the real one lacks, and can choose the wrong order.", "The moment on Ce is the spin alone, without the orbital moment, which opposes the spin and is usually larger."], "caution": "Some of these results are doubtful; see the notes after them.", "structure": {"cell": {"a": 4.024, "b": 14.4, "c": 10.602}, "sites": [["Rb", "4c", 0, 0.2626, 0.25], ["Ce", "4a", 0, 0, 0], ["Co", "4c", 0, 0.5366, 0.25], ["S", "4c", 0, 0.9447, 0.25], ["S", "8f", 0, 0.3772, 0.5703]], "relaxed_in": "r²SCAN+rVV10", "starting_structure": "a calculated one from the Alexandria database"}, "values": {"magnetic_order": "ferrimagnetic", "kind_of_order_is_decided_in_this_method": false, "net_moment_μB_per_formula_unit": 2.0, "magnetisation_T": 0.15, "site_moments_μB": {"Ce": -0.61, "Co": 2.18, "S1": 0.08, "S2": 0.07}, "spin_polarisation_at_fermi_level_percent": -100, "whole_band_gap_of_the_insulating_spin_eV": 2.16, "list_of_orders": [{"order": "spins opposed in none of the Co–Co pairs at 4.02 Å, none at 5.41 Å, all at 7.48 Å, all of the Ce–Co pairs at 3.37 Å and none at 7.18 Å", "energy_meV_per_magnetic_atom": -0.3}, {"order": "the ground state's order (spins opposed in none of the Co–Co pairs at 4.02 Å, none at 5.41 Å, none at 7.48 Å, all of the Ce–Co pairs at 3.37 Å and all at 7.18 Å)", "energy_meV_per_magnetic_atom": 0}, {"order": "spins opposed in all of the Co–Co pairs at 4.02 Å, all at 5.41 Å, half at 7.48 Å, half of the Ce–Co pairs at 3.37 Å and none at 7.18 Å (0.3 μB on Ce)", "energy_meV_per_magnetic_atom": 22}]}, "ground_state": {"method": "r²SCAN+rVV10", "program": "dft", "energy_above_hull_meV_per_atom": 14}, "notes_on_the_results": {"notes": ["By their coarse meshes of k-points, the list's energies can be several meV off.", "The polarisation is averaged over about 0.1 eV, and is negative since it favours the minority spin.", "The magnetic order is undecided, since the lowest states are too close to rank with confidence. One of them has opposed spins and no net moment, and the values are for another. Spins are opposed in all of the Ce–Co pairs at 3.37 Å and in none of the Ce–Ce pairs at 4.02 Å.", "No state is clearly lower than this one, of those found from 11 collinear starts. The list's distances and energies, per Ce or Co atom, are from rougher runs with fewer k-points, on the structure relaxed from parallel spins. With the two compared states relaxed and with the full k-points, the lowest of them lies 0.3 meV per Ce or Co atom below this state, which is too little to count. Some spins of a parallel start turned over by themselves, so there is no relaxed parallel state to compare with. The list leaves out further states, from +22 up.", "It is a half-metal, with its gap in the majority spin."]}}